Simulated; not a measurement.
{"title": "Selective deposition: Ru(tmm)(CO)₃ [tricarbonyl(trimethylenemethane)ruthenium] on a layer of the inhibitor phenol on bare Ru(0001)", "layer": {"each_molecule_binds_by": "phenol → C₆H₅O* + ½ H₂", "molecules_in_the_full_cell": 4, "molecules_per_nm2": 2.5, "note": "The layer is taken as given here, whether or not it would form and last at a process's temperature."}, "notation": "A star marks what is bound to the surface, and an inhibitor's group is written as its formula in square brackets.", "series": [{"series": "Selective deposition: Ru(tmm)(CO)₃ [tricarbonyl(trimethylenemethane)ruthenium] on a layer of phenol on each surface", "what_changes": "the surface"}, {"series": "Selective deposition: each precursor on a layer of phenol on bare Ru(0001)", "what_changes": "the precursor"}, {"series": "Selective deposition: Ru(tmm)(CO)₃ [tricarbonyl(trimethylenemethane)ruthenium] on a layer of each inhibitor on bare Ru(0001)", "what_changes": "the inhibitor"}], "method": {"slab": "The slab was cut from the bulk crystal, with 4 atomic layers. The lowest 2 are held at the bulk's places. Its pattern was then repeated in a wider cell. Learned potentials proposed the layer's packing. For this record DFT relaxed all but the 50 held atoms of the slab's 148 (Ru₁₀₀C₂₄H₂₀O₄), in a periodic cell of 13.49 by 13.49 Å at 120° (1.57 nm²) that is 27.5 Å high. Those atoms and that height are the full layer's.", "dft": "Plane-wave PAW DFT, with a cutoff of 540 eV (around which the plane waves fade out), a 2×2 mesh of k-points shifted from Γ by 0.5 and 0.5 of a step, Gaussian smearing of 0.2 eV and a dipole correction. Each gas is one molecule in a box, at the same cutoff. Structures were converged on r²SCAN+rVV10's own forces, to 0.05 eV/Å, or at worst 0.1, unless a doubt says otherwise, by our optimiser, in which a learned potential only chooses the next point. Each energy is then a single point with a search for lower electronic states, magnetic ones included. The values in optB88-vdW and rev-vdW-DF2 are such single points on r²SCAN+rVV10's structures, and not those methods' own minima or saddles.", "search": "The structures were proposed by the potential PET-MAD (PET-MAD-S 1.6, learned from r²SCAN without spin), with D3(BJ) added. For binding, the whole precursor was dropped on the layer from up to 32 starts, and the lowest were briefly annealed with the layer. A reaction's own start counts as bound too, unless the potential's way in to it has a hump that would hinder it. A lower start behind such a hump is noted, or listed as a reaction if it binds by over 1.8 eV. Each search's energies count from the lowest, in DFT, of a few forms of the layer alone, among them any lower one that it had itself made. These reactions were searched, unless a note says otherwise: up to three sorts with the face itself, at the roomiest places that the layer leaves, and the likeliest of a few sorts of attack on the inhibitor. For each, the precursor was lowered into the layer from up to 32 starts, held with its bonds half made, and annealed. The lowest structures were climbed to saddles, or scanned along those bonds. Where the top was low, the precursor was also drawn back out by stages, to look for a higher point on its way in. DFT then converged the best path's top and its products, but didn't follow the path between them. A saddle has a negative curvature in DFT along the reacting bonds, and may have soft unstable motions besides. Where none was reached, the top is a structure that springs held, without the springs' energy, which can lie above or below the true saddle. Where the way in has a top too, the values are for the one whose free energy at 500 K is estimated to be higher, and each rate takes whichever is higher by its own method and temperature. A second learned potential also annealed some of the best structures, and its structure is used where DFT found that clearly lower. A lower pose or path, or another reaction altogether, may exist.", "states": "All of these are r²SCAN+rVV10's, unless a key names another method. An atom's number is its place in the cell, and a bonded neighbour is any atom within about 1.3 times the sum of the covalent radii, which at a saddle can be a mere contact. Energies count from the surface before the step, with any arriving gas far away. The dipole is the whole cell's, and is positive where its positive end is on top. The room above a site is the mean distance to the inhibitors' nearest heavy atom from points 1.5, 3 and 4.5 Å above it, each counted up to 6 Å. Positions are those of the precursor and the atoms that hold it, with the vacuum along +z.", "rates": "Rates are by transition-state theory, from each named method's energies on r²SCAN+rVV10's structures, with a value for each temperature. The spread is the range of the methods' logarithms. rev-vdW-DF2 and optB88-vdW are close kin, so their agreement shows little. Gases are ideal, with their translation, rigid rotation, symmetry number and spin. Estimated vibrations come from a rule of ours, which turns a gas's rigid motions into soft vibrations and is fitted to calculated ones, so their prefactors are only typical ones. On 919 calculated states, most of them outside that fit, it misses the free energy's thermal part by 12% on average (about 13-fold in a rate at 280 °C), and by far more with bulky ligands, so it's shifted to match a like calculated state where there is one. For a bulky precursor that is bonded or reacting on an insulator's layer, that shift instead comes from fits of ours to how tightly its structure is held, made on about 4,000 calculated states. With each face left out in turn, they miss those states' thermal part by 5% on average (about threefold in a rate at 250 °C). They're less sure in the most crowded states, and at a top that is no saddle. On a conductor's layer the same fits are used, and are less sure, since they were made on insulators. They're corrected there by half of their mean miss on the clean face, for that precursor or else for others. Every site is taken to cover 0.2 nm², to match the calculated one, to ignore its neighbours and to trap each molecule that strikes it while it's empty. Desorption follows from that by detailed balance. “At once” marks a constant over kT/h, about 10¹³ s⁻¹, where this theory fails and no spread is given. A reaction's rate is how fast an unreacted site is converted for good, if that were its only reaction. A product can fall back until its by-product leaves, or until a further step uses it up, which is assumed to take a second. Only the time that a site spends unreacted is counted, so a rate can exceed that step's. An H atom that splits off an arriving molecule on a metal is assumed not to return. The rate includes the wait for a molecule, so it can't exceed the collisions, and methods that all reach that limit may still differ on the barrier. Tunnelling, other conformers and a weakly bound molecule's free gliding are left out, so the spread isn't the whole error. These are single steps on an ideal face, and not rates of growth. An unbonded top on the way in has a loose molecule's estimate, plus 0.14 eV at 500 K, which is the mean excess of six such tops' own vibrations on oxides."}, "known_errors": ["This method's transition states missed our check against measurements: r²SCAN+rVV10 put 18 of 19, mostly of small molecules on silicon and metals, lower against the gas than experiments do, and was off by 0.38 eV on average (76% of their mean size, or 3.7 decades in a rate at 250 °C), and rev-vdW-DF2 by 0.30 eV (59%). A second check judged r²SCAN+rVV10's mean errors by pass marks that we fixed beforehand. Its measurements are mostly of small molecules, and its desorptions mostly of weakly bound ones, near 200 K. The 55 free-energy barriers to desorption from metals were 22% off, mostly too high, which passes, but is no better than guessing one value for all (rev-vdW-DF2 was 30% off, mostly too low, and misses). Without Au and Ag r²SCAN+rVV10's error is 32%, which would miss. The 31 on bare oxides and graphite were 18% off, which passes (rev-vdW-DF2 was 29% off, and misses). The 20 prefactors of desorption were 1.5 decades off, mostly too high, which only just passes, but is no better than guessing one value for all. The 16 free-energy barriers to a first reaction on metals were 26% off, mostly too low, which misses (rev-vdW-DF2 was 26% off, mostly too low, and misses). The 14 free-energy barriers to a layer's decomposition on metals were 51% off, mostly too high, which misses, and is no better than guessing one value for all (rev-vdW-DF2 was 50% off, and misses). The worst was four times too high, in a perfect layer that left its fragments no free site, and 3 more layers gave no value. The 10 chances that a precursor reacts at a collision were 4.2 decades off, too high in 8, which misses, and is no better than guessing one value for all (rev-vdW-DF2 was 4.0 decades off, too high in 8, and misses). About half of those references are our estimates from the dose that saturates a face, whereas the calculation is for its best site. The 12 chances that H₂ or CH₄ reacts at a collision with a metal were 1.6 decades off, too high in 12, which passes (rev-vdW-DF2 was 1.0 decades off, too high in 10, and passes). The 43 full layers' densities were 27% off, which misses. On metals the outcome was right for 42 of 43 molecules that react on heating, and 18 of 27 that leave whole, which misses. Another 5 of its slowest cases hadn't ended. No rate was checked for a precursor of Mo, Ru or Hf, on a native oxide, or for any precursor on a layer.", "The layer is one packing in a small periodic cell, on an ideal slab, and a missing molecule repeats in every cell. A real layer has a range of gaps, and boundaries and dirt, and can spread aside to make room. A co-reactant can also change it, as by hydrolysing a silane's remaining ligands. So these numbers don't say whether a real film grows. No barrier in a layer has been checked against a measurement.", "Forty cases on layers were searched again, from another seed and with twice the effort. In r²SCAN+rVV10, 76 bound states moved by 0.06 eV on average (5% of the binding), and three were lower by 0.2 to 0.9 eV. 126 reactions' tops moved by 0.15 eV (13% of their mean distance from the gas's level): 12 were lower by 0.2 to 1.3 eV, and 14 higher by 0.2 to 1.0. So the fastest rate at 250 °C moved over a hundredfold on 17 of 75 faces. Both searches share their potentials and their rules for sites, and can miss the same path.", "Outside the rates, energies are electronic ones, extrapolated to no smearing, with no zero-point, thermal or entropy terms and no spin–orbit coupling. They hold for this slab and coverage, and the slab's size wasn't varied for this case.", "These are calculated steps on ideal slabs, and no forecast of whether or where a film grows, even where the methods agree. A rule that we built on such steps called 22 of 50 published cases of selective deposition rightly (44%), where always saying “no selectivity” gets 25."], "on_the_full_layer": {"the_layer_alone": {"room_above_the_roomiest_site_Å": 2.9, "work_function_eV": 3.78, "dipole_e_Å": 1.14}, "binding": {"value": {"quantity": "adsorption energy of the whole precursor, which is negative where it binds", "eV": {"r²SCAN+rVV10": -0.63, "optB88-vdW": -0.7, "rev-vdW-DF2": -0.51}, "agreement": "The slab's 3 methods with dispersion agree on the sign, and span 0.19 eV, or 30% of r²SCAN+rVV10's value."}, "held_by": "no bond or hydrogen bond, going by distances", "shortest_distances_Å": {"its H to an inhibitor's O": 2.3}, "height_of_its_Ru_above_the_undisturbed_layer's_highest_heavy_atom_Å": 3.8, "bader_charge_of_the_bound_molecule_e": -0.01}, "reactions": [{"sort": "scission of its Ru–CO bond", "equation": "Ru(tmm)(CO)₃ → Ru(tmm)(CO)₂* + CO*"}, {"sort": "scission of one of its C–H bonds", "equation": "Ru(tmm)(CO)₃ → C₇H₅O₃Ru* + H*, by C–H scission", "outcome": "DFT converged a saddle, which in the learned potential leads from the whole precursor to the products. On the way in between the inhibitors, the potential found no hump that lay above both its own top of the reaction and a level 1.1 eV under the gas.", "values": [{"quantity": "energy of the saddle, from the layer and the gas apart", "eV": {"r²SCAN+rVV10": 1.52, "optB88-vdW": 1.79, "rev-vdW-DF2": 1.74}, "agreement": "The slab's 3 methods with dispersion agree on the sign, and span 0.27 eV, or 18% of r²SCAN+rVV10's value."}, {"quantity": "barrier, from the bound precursor to the saddle", "eV": {"r²SCAN+rVV10": 2.15, "optB88-vdW": 2.49, "rev-vdW-DF2": 2.25}, "agreement": "The slab's 3 methods with dispersion span 0.34 eV, or 16% of r²SCAN+rVV10's value."}, {"quantity": "that top less the same reaction's on the clean face, each from its own reactants apart, in its own cell and at its own best site, which needn't be the same one", "eV": {"r²SCAN+rVV10": 5.43, "optB88-vdW": 4.69, "rev-vdW-DF2": 5.01}, "agreement": "The slab's 3 methods with dispersion agree on the sign, and span 0.74 eV, or 14% of r²SCAN+rVV10's value."}, {"quantity": "reaction energy with all the products on the surface, from the layer and the gas apart", "eV": {"r²SCAN+rVV10": 0.9, "optB88-vdW": 1.28, "rev-vdW-DF2": 1.2}, "agreement": "The slab's 3 methods with dispersion agree on the sign, and span 0.38 eV, or 42% of r²SCAN+rVV10's value."}], "states": [{"state": "the reaction's top", "energy_eV": 1.52, "lengths_Å": {"C150–H155": 1.5, "H155–Ru94": 1.62, "C150–Ru94": 2.14}, "height_of_its_Ru_above_the_undisturbed_layer's_highest_heavy_atom_Å": 2.5, "bonded_neighbours_Å": {"Ru94": "H155 1.62, C150 2.14, 9 Ru at 2.60 to 2.71", "C150": "H154 1.18, C151 1.47, Ru94 2.14, Ru90 2.33, Ru89 2.40", "H155": "Ru94 1.62"}, "bader_charges_e": {"Ru94": 0.13, "C150": -0.35, "H155": -0.02}, "work_function_eV": 4.19, "dipole_e_Å": 0.79}, {"state": "the products on the surface", "energy_eV": 0.9, "lengths_Å": {"C150–H155": 2.87, "H155–Ru94": 1.73, "C150–Ru94": 2.09}, "height_of_its_Ru_above_the_undisturbed_layer's_highest_heavy_atom_Å": 2.2, "bonded_neighbours_Å": {"Ru94": "H155 1.73, C150 2.09, 9 Ru at 2.59 to 2.75", "C150": "H154 1.20, C151 1.46, Ru94 2.09, Ru90 2.25, Ru89 2.27", "H155": "Ru94 1.73, Ru98 1.88, Ru99 1.94"}, "bader_charges_e": {"Ru94": 0.22, "C150": -0.47, "H155": -0.23}, "work_function_eV": 3.85, "dipole_e_Å": 1.09}]}, {"sort": "an attack at a lone pair of the inhibitor's O", "equation": "[C₆H₅O]* + Ru(tmm)(CO)₃ → [C₆H₅O]Ru(tmm)(CO)₂* + CO", "outcome": "DFT converged a saddle, which in the learned potential leads from the whole precursor to the products. On the way in between the inhibitors, the potential found no hump that lay above both its own top of the reaction and a level 1.1 eV under the gas.", "values": [{"quantity": "energy of the saddle, from the layer and the gas apart", "eV": {"r²SCAN+rVV10": 1.21, "optB88-vdW": 1.03, "rev-vdW-DF2": 1.31}, "agreement": "The slab's 3 methods with dispersion agree on the sign, and span 0.28 eV, or 23% of r²SCAN+rVV10's value."}, {"quantity": "barrier, from the bound precursor to the saddle", "eV": {"r²SCAN+rVV10": 1.83, "optB88-vdW": 1.73, "rev-vdW-DF2": 1.82}, "agreement": "The slab's 3 methods with dispersion span 0.10 eV, or 5% of r²SCAN+rVV10's value."}, {"quantity": "reaction energy with all the products on the surface, from the layer and the gas apart", "eV": {"r²SCAN+rVV10": 0.73, "optB88-vdW": 0.58, "rev-vdW-DF2": 0.87}, "agreement": "The slab's 3 methods with dispersion agree on the sign, and span 0.29 eV, or 40% of r²SCAN+rVV10's value."}, {"quantity": "reaction energy with its last product in the gas, from the layer and the gas apart", "eV": {"r²SCAN+rVV10": 0.92, "optB88-vdW": 0.81, "rev-vdW-DF2": 1.05}, "agreement": "The slab's 3 methods with dispersion agree on the sign, and span 0.24 eV, or 26% of r²SCAN+rVV10's value."}], "states": [{"state": "the reaction's top", "energy_eV": 1.21, "lengths_Å": {"Ru149–O125": 3.04, "Ru149–C160": 2.94}, "height_of_its_Ru_above_the_undisturbed_layer's_highest_heavy_atom_Å": 2.9, "bonded_neighbours_Å": {"O125": "C126 1.31, Ru81 2.16", "Ru149": "C162 1.86, C164 1.89, C151 2.08, C153 2.13, C150 2.27, C152 2.30", "C160": "O161 1.13"}, "bader_charges_e": {"O125": -1.19, "Ru149": 0.85, "C160": 1.14}, "work_function_eV": 3.91, "dipole_e_Å": 1.03}, {"state": "the products on the surface", "energy_eV": 0.73, "lengths_Å": {"Ru149–O125": 2.4, "Ru149–C160": 6.48}, "height_of_its_Ru_above_the_undisturbed_layer's_highest_heavy_atom_Å": 2.4, "bonded_neighbours_Å": {"O125": "C126 1.32, Ru81 2.23", "Ru149": "C162 1.87, C164 1.89, C151 2.07, C153 2.15, C152 2.27, C150 2.28", "C160": "O161 1.13"}, "bader_charges_e": {"O125": -1.2, "Ru149": 0.88, "C160": 1.21}, "work_function_eV": 4.14, "dipole_e_Å": 0.83}, {"state": "the surface without what leaves", "energy_eV": 0.92, "lengths_Å": {"Ru149–O125": 2.4}, "height_of_its_Ru_above_the_undisturbed_layer's_highest_heavy_atom_Å": 2.3, "bonded_neighbours_Å": {"O125": "C126 1.32, Ru81 2.23", "Ru149": "C162 1.87, C164 1.88, C151 2.07, C153 2.14, C152 2.27, C150 2.28"}, "bader_charges_e": {"O125": -1.2, "Ru149": 0.88}, "work_function_eV": 4.14, "dipole_e_Å": 0.83}], "positions_Å": {"the reaction's top": "Ru81 10.75 3.08 12.33; O125 10.82 2.89 14.49; C126 12.03 2.38 14.43; Ru149 10.00 3.02 17.40; C150 7.85 3.72 17.22; C151 8.52 4.06 18.42; C152 9.53 5.06 18.37; C153 8.90 2.91 19.22; H154 7.14 2.90 17.24; H155 7.67 4.48 16.47; H156 10.11 5.27 19.26; H157 9.43 5.86 17.65; H158 9.50 3.06 20.10; H159 8.22 2.06 19.26; C160 12.03 5.09 16.94; O161 12.70 5.60 17.70; C162 9.62 1.28 16.89; O163 9.28 0.18 16.75; C164 11.67 2.56 18.16; O165 12.61 2.22 18.72"}}], "rates": {"celsius": [150, 250, 350], "gas_pressure_Pa": 10, "log10_collisions_with_a_site_per_second": [4.2, 4.2, 4.1], "the_whole_molecule": {"vibrations": "estimated", "entropy_of_adsorption_J_per_mol_K_at_250_C_and_1_bar": -184, "desorption": {"log10_prefactor_per_second_at_250_C": 17.6, "arrhenius_activation_energy_eV_at_250_C": {"r²SCAN+rVV10": 0.51, "optB88-vdW": 0.59}, "log10_rate_constant_per_second": {"r²SCAN+rVV10": [11.4, 12.6, "at once"], "rev-vdW-DF2": [12.8, "at once", "at once"], "optB88-vdW": [10.5, 11.9, 12.8], "spread": [2.3, null, null]}}, "log10_share_of_sites_taken_if_it_did_not_react": {"r²SCAN+rVV10": [-7.2, -8.4, -9.2], "rev-vdW-DF2": [-8.6, -9.5, -10.2], "optB88-vdW": [-6.3, -7.7, -8.7], "spread": [2.3, 1.8, 1.5]}}, "reactions": [{"equation": "Ru(tmm)(CO)₃ → Ru(tmm)(CO)₂* + CO*"}, {"equation": "Ru(tmm)(CO)₃ → C₇H₅O₃Ru* + H*, by C–H scission", "note": "By r²SCAN+rVV10 at 150 °C its H could return within a second, so its rate holds only if that H is carried off.", "vibrations": "estimated", "over_its_transition_state_from_the_bound_molecule": {"log10_prefactor_per_second_at_250_C": 11.5, "log10_rate_constant_per_second": {"r²SCAN+rVV10": [-11.4, -7.0, -4.1], "rev-vdW-DF2": [-12.6, -8.0, -4.9], "optB88-vdW": [-15.5, -10.3, -6.8], "spread": [4.1, 3.3, 2.7]}}, "log10_rate_per_site_per_second_if_it_were_the_only_reaction": {"r²SCAN+rVV10": [-18.6, -15.5, -13.3], "rev-vdW-DF2": [-21.2, -17.6, -15.1], "optB88-vdW": [-21.8, -18.1, -15.5], "spread": [3.2, 2.6, 2.2]}}, {"equation": "[C₆H₅O]* + Ru(tmm)(CO)₃ → [C₆H₅O]Ru(tmm)(CO)₂* + CO, where the inhibitor's group is in square brackets", "vibrations": "estimated", "over_its_transition_state_from_the_bound_molecule": {"log10_prefactor_per_second_at_250_C": 12.9, "arrhenius_activation_energy_eV_at_250_C": {"r²SCAN+rVV10": 1.72, "rev-vdW-DF2": 1.71, "optB88-vdW": 1.62}, "log10_rate_constant_per_second": {"r²SCAN+rVV10": [-7.6, -3.7, -1.0], "rev-vdW-DF2": [-7.4, -3.6, -0.9], "optB88-vdW": [-6.3, -2.7, -0.2], "spread": [1.3, 1.0, 0.8]}}, "log10_reverse_rate_constant_per_second": {"r²SCAN+rVV10": [5.1, 6.3, 7.1], "rev-vdW-DF2": [5.6, 6.7, 7.5], "optB88-vdW": [5.5, 6.6, 7.3], "spread": [0.5, 0.4, 0.4]}, "desorption_of_its_by_product": {"log10_prefactor_per_second_at_250_C": 13.7, "arrhenius_activation_energy_eV_at_250_C": {"r²SCAN+rVV10": 0.16, "rev-vdW-DF2": 0.14, "optB88-vdW": 0.2}, "log10_rate_constant_per_second": {"r²SCAN+rVV10": [11.9, 12.3, 12.5], "rev-vdW-DF2": [12.1, 12.4, 12.6], "optB88-vdW": [11.4, 11.9, 12.2], "spread": [0.7, 0.5, 0.4]}}, "log10_chance_that_a_colliding_molecule_reacts_before_it_leaves": {"r²SCAN+rVV10": [-19.0, -16.3, -14.4], "rev-vdW-DF2": [-20.2, -17.3, -15.2], "optB88-vdW": [-16.9, -14.6, -13.0], "spread": [3.3, 2.7, 2.2]}, "log10_rate_per_site_per_second_if_it_were_the_only_reaction": {"r²SCAN+rVV10": [-14.8, -12.1, -10.3], "rev-vdW-DF2": [-16.0, -13.1, -11.1], "optB88-vdW": [-12.7, -10.4, -8.8], "spread": [3.3, 2.7, 2.3]}}]}}, "on_the_layer_with_one_molecule_missing": {"the_layer_alone": {"room_above_the_roomiest_site_Å": 4.2, "work_function_eV": 3.97, "dipole_e_Å": 1.01}, "binding": {"value": {"quantity": "adsorption energy of the whole precursor, which is negative where it binds", "eV": {"r²SCAN+rVV10": -4.0, "optB88-vdW": -3.35, "rev-vdW-DF2": -3.44}, "agreement": "The slab's 3 methods with dispersion agree on the sign, and span 0.65 eV, or 16% of r²SCAN+rVV10's value."}, "held_by": "bonding of its C to the face's Ru, bonding of its Ru to the face's Ru and bonding of its O to the face's Ru", "shortest_distances_Å": {"its C to the face's Ru": 1.95}, "height_of_its_Ru_above_the_undisturbed_layer's_highest_heavy_atom_Å": 0.1, "bader_charge_of_the_bound_molecule_e": -1.42}, "reactions": [{"sort": "scission of its Ru–CO bond", "equation": "Ru(tmm)(CO)₃ → Ru(tmm)(CO)₂* + CO*", "outcome": "DFT converged a saddle, which in the learned potential leads from the whole precursor to the products. On the way in between the inhibitors, the potential found no hump that lay above both its own top of the reaction and a level 1.1 eV under the gas.", "values": [{"quantity": "energy of the saddle, from the layer and the gas apart", "eV": {"r²SCAN+rVV10": -3.75, "optB88-vdW": -3.07, "rev-vdW-DF2": -3.18}, "agreement": "The slab's 3 methods with dispersion agree on the sign, and span 0.68 eV, or 18% of r²SCAN+rVV10's value."}, {"quantity": "barrier, from the bound precursor to the saddle", "eV": {"r²SCAN+rVV10": 0.25, "optB88-vdW": 0.28, "rev-vdW-DF2": 0.26}, "agreement": "The slab's 3 methods with dispersion span 0.03 eV, or 12% of r²SCAN+rVV10's value."}, {"quantity": "that top less the same reaction's on the clean face, each from its own reactants apart, in its own cell and at its own best site, which needn't be the same one", "eV": {"r²SCAN+rVV10": 0.19, "optB88-vdW": 0.08, "rev-vdW-DF2": 0.16}, "agreement": "The slab's 3 methods with dispersion agree on the sign, and span 0.11 eV, or 58% of r²SCAN+rVV10's value."}, {"quantity": "reaction energy with all the products on the surface, from the layer and the gas apart", "eV": {"r²SCAN+rVV10": -3.79, "optB88-vdW": -3.19, "rev-vdW-DF2": -3.27}, "agreement": "The slab's 3 methods with dispersion agree on the sign, and span 0.60 eV, or 16% of r²SCAN+rVV10's value."}], "states": [{"state": "the reaction's top", "energy_eV": -3.75, "lengths_Å": {"Ru137–C150": 2.62, "Ru137–Ru85": 2.71, "C150–Ru84": 2.09}, "height_of_its_Ru_above_the_undisturbed_layer's_highest_heavy_atom_Å": 0.1, "bonded_neighbours_Å": {"Ru84": "C150 2.09, 9 Ru at 2.63 to 2.75", "Ru85": "C150 2.00, 10 Ru at 2.58 to 2.76", "Ru137": "C152 2.03, C148 2.05, C139 2.08, C140 2.23, C141 2.24, C138 2.25, Ru85 2.71, Ru76 2.72, Ru80 2.77", "C150": "O151 1.23, Ru85 2.00, Ru84 2.09, Ru89 2.24"}, "bader_charges_e": {"Ru84": 0.16, "Ru85": 0.1, "Ru137": 0.66, "C150": 0.47}, "work_function_eV": 4.12, "dipole_e_Å": 0.85}, {"state": "the products on the surface", "energy_eV": -3.79, "lengths_Å": {"Ru137–C150": 3.14, "Ru137–Ru85": 2.85, "C150–Ru84": 2.99}, "height_of_its_Ru_above_the_undisturbed_layer's_highest_heavy_atom_Å": 0.1, "bonded_neighbours_Å": {"Ru84": "9 Ru at 2.56 to 2.75", "Ru85": "C150 1.91, 10 Ru at 2.66 to 2.85", "Ru137": "C152 1.99, C148 2.03, C139 2.08, C140 2.23, C138 2.24, C141 2.25, Ru76 2.63, Ru80 2.76, Ru85 2.85", "C150": "O151 1.19, Ru85 1.91, Ru89 2.18"}, "bader_charges_e": {"Ru84": 0.06, "Ru85": 0.1, "Ru137": 0.66, "C150": 0.67}, "work_function_eV": 4.2, "dipole_e_Å": 0.78}], "positions_Å": {"the reaction's top": "Ru76 -1.33 0.76 12.33; Ru80 1.34 0.74 12.41; Ru81 -2.69 3.09 12.26; Ru84 2.68 3.09 12.39; Ru85 -0.05 3.12 12.31; Ru89 1.31 5.47 12.32; Ru137 -0.11 1.65 14.59; C138 1.24 2.01 16.35; C139 -0.15 1.92 16.65; C140 -0.73 0.63 16.47; C141 -0.93 3.01 16.16; H142 1.71 2.99 16.33; H143 1.88 1.16 16.57; H144 -1.80 0.53 16.57; H145 -0.13 -0.25 16.68; H146 -2.01 2.97 16.26; H147 -0.47 3.99 16.11; C148 1.04 -0.01 14.23; O149 1.41 -0.95 14.88; C150 1.21 3.74 13.73; O151 1.28 4.66 14.55; C152 -2.05 1.41 14.04; O153 -3.19 1.45 14.52"}}], "not_searched": ["No further reaction was searched, since in the learned potential the precursor reacts freely with the face itself."], "note_on_the_rates": "The bound precursor hardly leaves at these temperatures, so its metal is taken up however slowly it then reacts.", "rates": {"celsius": [150, 250, 350], "gas_pressure_Pa": 10, "log10_collisions_with_a_site_per_second": [4.2, 4.2, 4.1], "the_whole_molecule": {"vibrations": "estimated", "entropy_of_adsorption_J_per_mol_K_at_250_C_and_1_bar": -230, "desorption": {"log10_prefactor_per_second_at_250_C": 20.0, "arrhenius_activation_energy_eV_at_250_C": {"r²SCAN+rVV10": 3.97, "rev-vdW-DF2": 3.4, "optB88-vdW": 3.31}, "log10_rate_constant_per_second": {"r²SCAN+rVV10": [-27.3, -18.2, -12.1], "rev-vdW-DF2": [-20.6, -12.8, -7.6], "optB88-vdW": [-19.5, -12.0, -6.9], "spread": [7.8, 6.2, 5.2]}}, "log10_share_of_sites_taken_if_it_did_not_react": {"r²SCAN+rVV10": [0.0, 0.0, 0.0], "rev-vdW-DF2": [0.0, 0.0, 0.0], "optB88-vdW": [0.0, 0.0, 0.0], "spread": [0.0, 0.0, 0.0]}}, "reactions": [{"equation": "Ru(tmm)(CO)₃ → Ru(tmm)(CO)₂* + CO*", "note": "By r²SCAN+rVV10 at 150 °C its product mostly falls back, so its rate rests on the assumed further step, and would be higher if that is quicker, as when its parts move apart on the metal or one of them desorbs.", "vibrations": "estimated", "over_its_transition_state_from_the_bound_molecule": {"log10_prefactor_per_second_at_250_C": 12.8, "arrhenius_activation_energy_eV_at_250_C": {"r²SCAN+rVV10": 0.23, "rev-vdW-DF2": 0.24, "optB88-vdW": 0.26}, "log10_rate_constant_per_second": {"r²SCAN+rVV10": [10.0, 10.5, 10.9], "rev-vdW-DF2": [9.9, 10.5, 10.9], "optB88-vdW": [9.7, 10.3, 10.7], "spread": [0.3, 0.2, 0.2]}}, "log10_reverse_rate_constant_per_second": {"r²SCAN+rVV10": [12.3, 12.3, 12.4], "rev-vdW-DF2": [11.7, 11.9, 12.0], "optB88-vdW": [11.3, 11.5, 11.7], "spread": [1.0, 0.8, 0.7]}, "log10_rate_of_first_reaching_its_product_per_site_per_second": {"r²SCAN+rVV10": [4.2, 4.2, 4.1], "rev-vdW-DF2": [4.2, 4.2, 4.1], "optB88-vdW": [4.2, 4.2, 4.1], "spread": [0.0, 0.0, 0.0]}, "log10_rate_per_site_per_second": {"r²SCAN+rVV10": [-2.3, -1.8, -1.5], "rev-vdW-DF2": [-1.8, -1.4, -1.2], "optB88-vdW": [-1.6, -1.2, -1.0], "spread": [0.7, 0.6, 0.5]}}]}}, "run_times": ["annealing of the layer with the learned potential PET-MAD and D3(BJ), 2 runs (136 to 148 atoms): 455 to 456 s each on 16 vCPUs (AMD EPYC).", "search for the precursor's poses on the layer with the learned potential PET-MAD and D3(BJ), 2 runs (153 to 165 atoms): 828 to 995 s each on 16 vCPUs (AMD EPYC).", "search for the precursor's reaction in the layer with the learned potential PET-MAD and D3(BJ), 4 runs (153 to 165 atoms): 2,217 to 4,650 s each on 16 vCPUs (AMD EPYC, Intel Xeon).", "r²SCAN+rVV10 relaxation of a molecule in the DFT code, with the learned potential PET-MAD choosing the steps, 2 runs (2 to 17 atoms): 14 to 42 s each on 8 vCPUs (AMD EPYC).", "r²SCAN+rVV10 single point of a molecule in the DFT code, with a search for lower electronic states, 2 runs (2 to 17 atoms): 18 to 45 s each on 8 vCPUs (AMD EPYC).", "r²SCAN+rVV10 relaxation, with the learned potential PET-MAD choosing the steps, 14 runs (136 to 165 atoms): 186 to 2,038 s each on 16 vCPUs (AMD EPYC, Intel Xeon).", "anneals by molecular dynamics, and relaxations with a learned potential, and not DFT, 8 runs (153 to 165 atoms): 127 to 219 s each on one shared H100.", "r²SCAN+rVV10 single point, with a search for lower electronic states, 14 runs (136 to 165 atoms): 1,924 to 6,598 s each on 16 vCPUs (AMD EPYC, Intel Xeon).", "r²SCAN+rVV10 search for a saddle in the DFT code, with the learned potential PET-MAD choosing the steps, 6 runs (153 to 165 atoms): 482 to 2,369 s each on 16 vCPUs (AMD EPYC, Intel Xeon).", "r²SCAN+rVV10 held relaxation, with the learned potential PET-MAD choosing the steps (165 atoms): 525 s on 16 vCPUs (Intel Xeon).", "rev-vdW-DF2 single point, with a search for lower electronic states, 14 runs (136 to 165 atoms): 703 to 3,405 s each on 16 vCPUs (AMD EPYC, Intel Xeon).", "optB88-vdW single point, with a search for lower electronic states, 14 runs (136 to 165 atoms): 840 to 2,867 s each on 16 vCPUs (AMD EPYC, Intel Xeon).", "rev-vdW-DF2 single point of a molecule in the DFT code, with a search for lower electronic states, 2 runs (2 to 17 atoms): 12 to 36 s each on 8 vCPUs (AMD EPYC).", "optB88-vdW single point of a molecule in the DFT code, with a search for lower electronic states, 2 runs (2 to 17 atoms): 10 to 38 s each on 8 vCPUs (AMD EPYC)."]}